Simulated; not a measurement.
{"formula": "Ho3Pt4", "space_group": "R-3", "property": "Bader charges", "method": {"name": "r²SCAN, with Bader's analysis of the density", "program": "our DFT code", "known_error": "In our tests on ten compounds of lanthanides with 4f in the core, our DFT code's charge on the lanthanide was 0.03 to 0.08 e higher than VASP's, and no other element's differed by more."}, "notes": ["Sites are numbered by element in the order of the structure's list, and are given only where an element's atoms differ by 0.05 e or more.", "A Bader charge is not an oxidation state: in a salt it's usually smaller, and in an alloy it also counts how the atoms share the space.", "Our own script averages the atoms' charges, and gives any maximum of the density on a bond between two like atoms of a non-metal or metalloid to those atoms.", "Electrons between the atoms, as in an electride, count as an atom's unless the density has a maximum there.", "The values leave out spin–orbit coupling.", "The remaining notes are on the crystal's structure and ground state.", "Ho is calculated as trivalent, with its 4f electrons held in the core, so their moment and levels are left out. Its PAW file is pslibrary's, regenerated with an added f projector that was set by agreement with VASP.", "The ground state's values with spin–orbit coupling are our DFT code's without it, plus the changes that VASP finds in r²SCAN, since our DFT code can't add it with our PAW files that hold 4f electrons in the core."], "values": {"mean_charges_e": {"Ho": 1.7, "Pt": -1.28}, "charges_of_unlike_sites_e": {"Pt1": -1.26, "Pt2": -1.1, "Pt3": -1.31}, "mean_basin_volumes_Å3": {"Ho": 14.6, "Pt": 24.0}}, "structure": {"cell": {"a": 13.073, "c": 5.674}, "sites": [["Ho", "18f", 0.0421, 0.2099, 0.2379], ["Pt", "3a", 0, 0, 0], ["Pt", "3b", 0, 0, 0.5], ["Pt", "18f", 0.0531, 0.2722, 0.7202]], "relaxed_in": "r²SCAN", "starting_structure": "a calculated one from the Materials Project"}, "ground_state": {"method": "r²SCAN", "program": "our DFT code", "energy_above_hull_meV_per_atom": 0, "magnetic_order_without_4f_moments": "none"}, "run_times": {"this_property": ["Our DFT code, r²SCAN single point with Bader charges (14 atoms, 320 k-points): 19 s on 16 vCPUs (AMD EPYC)."]}}